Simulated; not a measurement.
{"formula": "KTl2GaI4", "space_group": "P2/m", "property": "effective masses", "method": {"name": "r²SCAN+rVV10 without spin–orbit coupling or phonons, as the bare bands' conductivity masses, averaged over each edge's carriers at 300 K", "program": "The DFT code and BoltzTraP2 26.3.1", "known_error": "Without spin–orbit coupling, masses in compounds of Tl, Pb, Bi, Po or At can be far off, and in our tests on two lead chalcogenides were about four times the measured ones or more."}, "notes": ["A carrier's mass is the harmonic mean over directions.", "The distance to the next band is the least at one k-point, among the states within 0.1 eV of the edge.", "Spin–orbit coupling on its heavy atoms can change the masses markedly.", "Coordinates of k are in the reciprocal axes of the conventional cell.", "The remaining notes are on the crystal's structure and ground state.", "Without spin–orbit coupling, the gap in r²SCAN+rVV10 of a halide of Tl or Pb is typically about 10% too narrow.", "With spin–orbit coupling a gap in r²SCAN+rVV10 is usually too narrow, so it needn't be nearer the real one than the gap without."], "values": {"electron_mass_mₑ": 0.33, "electron_masses_by_direction_mₑ": {"along [101]": 0.24, "along b": 0.28, "at 2° from [10−1]": 0.78}, "electron_density_of_states_mass_mₑ": 0.41, "effective_density_of_conduction_states_at_300_K_per_cm3": 6.6e+18, "conduction_bottom_at": "zone-boundary point k = (0.5, 0.5, −0.5)", "distance_to_the_next_conduction_band_eV": 0.2, "hole_mass_mₑ": 0.39, "hole_masses_by_direction_mₑ": {"at 17° from the normal to the ab plane": 0.36, "at 17° from a": 0.38, "along b": 0.42}, "hole_density_of_states_mass_mₑ": 0.53, "effective_density_of_valence_states_at_300_K_per_cm3": 9.7e+18, "valence_top_at": "zone-boundary point k = (0.5, 0.5, −0.5)", "distance_to_the_next_valence_band_eV": 1.02}, "structure": {"cell": {"a": 8.396, "b": 4.831, "c": 8.44, "beta": 109.22}, "sites": [["K", "1a", 0, 0, 0], ["Tl", "1f", 0, 0.5, 0.5], ["Tl", "1g", 0.5, 0, 0.5], ["Ga", "1e", 0.5, 0.5, 0], ["I", "2m", 0.262, 0, 0.7638], ["I", "2n", 0.2551, 0.5, 0.2415]], "relaxed_in": "r²SCAN+rVV10", "starting_structure": "a calculated one from the Alexandria database"}, "ground_state": {"method": "r²SCAN+rVV10", "program": "dft", "energy_above_hull_meV_per_atom": 66, "magnetic_order": "none"}, "run_times": {"this_property": ["r²SCAN+rVV10 single point with band energies, 6 runs (8 atoms, 32 k-points): from 9 s (bands at 52 k-points) to 31 s (bands at 320 k-points) on 16 vCPUs (Intel Xeon), summing to 1.9 min.", "BoltzTraP2, band interpolation and Boltzmann transport (8 atoms, 3 bands, 807 irreducible k-points): 26 s on 4 vCPUs (AMD EPYC).", "Together these used 31 vCPU-minutes."]}}